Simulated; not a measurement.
{"material": "YIn on AlGaAs₂(001)", "family": "metallic compounds on III–V and II–VI semiconductors", "design": {"semiconductor": "AlGaAs2", "face": "(001)", "contact": "YIn"}, "name": "YIn on AlGaAs₂(001)", "semiconductor": "AlGaAs2", "semiconductor_face": "(001)", "contact": "YIn", "contact_structure": "relaxed from COD 1539397", "contact_space_group": "Pm-3m", "spin": "none, so any magnetic order is left out", "terminating_element": null, "segregated_element": null, "method": "Periodic cells of alternating semiconductor and contact, each with two interfaces and its own orientation of the contact, which takes the strain. The learned potential PET-MAD chose each cell's endings and arrangement. Our DFT code then relaxed all but the semiconductor's middle in r²SCAN (PAW, 480 eV). A barrier joins r²SCAN's Fermi level to the bulk's HSE06 band edges through the electrostatic potential in that middle, with spin–orbit coupling in the valence edge. It and the interface energy are means of the cell's two interfaces. The interface energy is against the bulk semiconductor and the strained contact, whose strain energy is the learned potential's, at the chemical potentials given, which are in the middle of any range that is left free, and against the pure element for any added atoms. That with no reservoir has each cell at the potentials that favour it least, of those that the two crystals allow with the difference between the two mixed elements held as given. A relaxation has settled once its forces are under 0.12 eV/Å and the next step promises under 0.03 eV, or once they are under 0.35 eV/Å and two steps have gained under 0.03 eV.", "check_against_measurements": {"summary": "This method failed its comparison with measurements on such contacts. Against 47 published barriers of cleanly laid contacts on III–V crystals, nearly all pure metals and two on an antimony-covered face, it was 0.30 eV off (root mean square), and 0.19 eV too low on average. The difference between two contacts on one crystal was 0.22 eV off, which is worse than the 0.17 eV of predicting none, though the difference between two semiconductors under one metal did beat that. These compounds, the ordered alloys and interface energies are unchecked. So these values are this method's, and aren't known to be a real contact's.", "properties": {}}, "notes": ["arsenic's chemical potential is against its layers as r²SCAN relaxed them, which lie much further apart than in grey arsenic", "every interface is clean and at 0 K; the search lets the outer 3 to 4 Å of each crystal mix, which for a reactive metal can take up most or all of the contact, as that may be only 11 Å thick", "the search is short and can miss the lowest arrangement, and the barriers have no image lowering or band bending", "the k-mesh is shifted to leave out the zone's centre, so states at a band's very edge aren't sampled; a negative barrier means that the Fermi level lies in the band, and its size is rough", "VASP supplied the band edges' small steps from the k-mesh to the true extrema, and the spin–orbit shift", "the two mixed elements' chemical potentials differ as the energies of formation of AlAs and GaAs do, or as nearly as the contact allows", "AlGaAs₂ is an ordered crystal, which stands for the alloy with equal parts", "a parent compound's calculated gap is 0.2 to 0.4 eV too narrow, so this crystal's is probably narrower than the real alloy's"], "caution": "Some of these results are doubtful; see the notes after them.", "electron_barrier_eV": 0.47, "hole_barrier_eV": 1.27, "hse06_band_gap_eV": 1.74, "interface_energy_J_per_m2": -0.79, "interface_energy_with_no_reservoir_J_per_m2": -0.11, "values_are": "means over the cells", "cells_without_a_result": 0, "barrier_standard_error_eV": 0.14, "barrier_standard_error_is": "from the difference between a cell's two interfaces", "chemical_potentials_against_the_elements_eV": {"Al": -0.79, "Ga": -0.45, "As": -0.45, "Y": -0.62, "In": -0.62}, "cells": [{"contact_face": "(100)", "contact_strains_percent": [6.9, 6.9], "area_angstrom2": 64.5, "formula": "Al16As36Ga16In16Y22", "electron_barrier_eV": 0.57, "hole_barrier_eV": 1.17, "interface_energy_J_per_m2": -0.92, "rough_electron_barriers_at_the_semiconductors_upper_and_lower_faces_from_the_field_in_its_middle_eV": [1.07, 0.07], "k_mesh": [4, 4, 1], "largest_force_eV_per_angstrom": 0.058, "relaxation_settled": true, "thickest_mixed_layer_angstrom": 2.3, "contact_atoms": 38, "contact_atoms_over_3.6_angstrom_from_the_semiconductors": 20, "structure_from_the_learned_potential": {"lattice_angstrom": [[8.029, 0.0, 0.0], [0.0, 8.029, 0.0], [3.998, 1.997, 39.801]], "species": ["In", "In", "In", "In", "Y", "Y", "Y", "Y", "As", "As", "As", "As", "Al", "Al", "Al", "Al", "As", "As", "As", "As", "Ga", "Ga", "Ga", "Ga", "As", "As", "As", "As", "Al", "Al", "Al", "Al", "As", "As", "As", "As", "Ga", "Ga", "Ga", "Ga", "As", "As", "As", "As", "Al", "Al", "Al", "Al", "As", "As", "As", "As", "Ga", "Ga", "Ga", "Ga", "As", "As", "As", "As", "Al", "Al", "Al", "Al", "As", "As", "As", "As", "Y", "Y", "Ga", "Ga", "Ga", "Ga", "As", "As", "As", "As", "Y", "Y", "Y", "Y", "In", "In", "In", "In", "Y", "Y", "Y", "Y", "In", "In", "In", "In", "Y", "Y", "Y", "Y", "In", "In", "In", "In", "Y", "Y", "Y", "Y"], "cartesian_positions_angstrom": [[2.022, 8.028, -14.586], [2.022, 4.02, -14.586], [6.037, 8.035, -14.586], [6.037, 4.013, -14.586], [4.021, 6.025, -12.618], [4.019, 2.01, -12.618], [0.004, 6.024, -12.617], [0.006, 2.009, -12.617], [6.026, 4.022, -11.52], [2.011, 4.023, -11.52], [2.011, 8.037, -11.519], [6.026, 8.038, -11.519], [6.027, 6.032, -9.933], [2.012, 6.032, -9.933], [6.027, 2.018, -9.933], [2.013, 2.017, -9.933], [0.005, 2.011, -8.546], [0.005, 6.027, -8.546], [4.02, 6.027, -8.546], [4.02, 2.01, -8.546], [4.017, 4.018, -7.089], [0.002, 8.034, -7.088], [8.032, 4.018, -7.089], [4.017, 8.033, -7.088], [6.025, -0.0, -5.688], [6.025, 4.015, -5.689], [2.01, -0.0, -5.688], [2.01, 4.015, -5.688], [6.022, 6.022, -4.256], [6.022, 2.007, -4.256], [2.007, 6.022, -4.256], [2.007, 2.007, -4.256], [0.0, 6.022, -2.844], [0.0, 2.007, -2.844], [4.015, 6.022, -2.844], [4.015, 2.007, -2.844], [0.0, 0.0, -1.422], [0.0, 4.015, -1.422], [4.015, 0.0, -1.422], [4.015, 4.015, -1.422], [6.022, 0.0, 0.0], [6.022, 4.015, 0.0], [2.007, 0.0, 0.0], [2.007, 4.015, 0.0], [6.022, 6.022, 1.411], [6.022, 2.007, 1.411], [2.007, 6.022, 1.411], [2.007, 2.007, 1.411], [0.0, 6.022, 2.822], [0.0, 2.007, 2.822], [4.015, 6.022, 2.822], [4.015, 2.007, 2.822], [0.0, 0.0, 4.245], [0.0, 4.015, 4.245], [4.015, 0.0, 4.245], [4.015, 4.015, 4.245], [6.022, -0.005, 5.704], [6.022, 4.009, 5.648], [2.008, -0.006, 5.648], [2.008, 4.01, 5.704], [6.019, 5.966, 7.081], [2.005, 1.951, 7.081], [2.006, 6.068, 7.084], [6.02, 2.053, 7.084], [8.027, 6.009, 8.563], [8.027, 1.997, 8.566], [4.012, 1.995, 8.564], [4.012, 6.011, 8.568], [1.998, 4.003, 9.888], [6.009, 8.017, 9.888], [0.788, 8.011, 10.086], [4.806, 3.996, 10.089], [7.221, 4.003, 10.092], [3.203, 8.018, 10.095], [2.003, 5.977, 12.226], [6.017, 1.962, 12.226], [6.017, 6.048, 12.229], [2.003, 2.034, 12.229], [0.025, -0.009, 12.99], [4.04, 4.005, 12.992], [7.996, 4.005, 12.996], [3.981, -0.009, 12.998], [2.003, 5.948, 15.04], [6.019, 1.934, 15.04], [6.019, 6.067, 15.042], [2.004, 2.052, 15.042], [4.05, 4.004, 16.735], [3.968, -0.012, 16.736], [-0.046, 4.003, 16.735], [0.036, -0.011, 16.735], [6.019, 6.037, 18.509], [6.02, 1.974, 18.508], [2.005, 5.989, 18.508], [2.005, 2.022, 18.509], [4.028, 4.007, 20.19], [3.994, -0.007, 20.19], [-0.021, 4.008, 20.19], [0.013, -0.007, 20.19], [6.021, 6.026, 21.882], [6.021, 1.99, 21.882], [2.006, 6.005, 21.882], [2.006, 2.011, 21.882], [4.019, 4.01, 23.636], [4.006, -0.004, 23.637], [-0.008, 4.01, 23.637], [0.004, -0.004, 23.637]]}, "structure_relaxed_in_r2scan": {"lattice_angstrom": [[8.029, 0.0, 0.0], [0.0, 8.029, 0.0], [4.003, 1.997, 39.814]], "species": ["In", "In", "In", "In", "Y", "Y", "Y", "Y", "As", "As", "As", "As", "Al", "Al", "Al", "Al", "As", "As", "As", "As", "Ga", "Ga", "Ga", "Ga", "As", "As", "As", "As", "Al", "Al", "Al", "Al", "As", "As", "As", "As", "Ga", "Ga", "Ga", "Ga", "As", "As", "As", "As", "Al", "Al", "Al", "Al", "As", "As", "As", "As", "Ga", "Ga", "Ga", "Ga", "As", "As", "As", "As", "Al", "Al", "Al", "Al", "As", "As", "As", "As", "Y", "Y", "Ga", "Ga", "Ga", "Ga", "As", "As", "As", "As", "Y", "Y", "Y", "Y", "In", "In", "In", "In", "Y", "Y", "Y", "Y", "In", "In", "In", "In", "Y", "Y", "Y", "Y", "In", "In", "In", "In", "Y", "Y", "Y", "Y"], "cartesian_positions_angstrom": [[2.016, 8.023, -14.63], [2.016, 4.028, -14.63], [6.031, 8.043, -14.63], [6.031, 4.008, -14.63], [4.022, 6.025, -12.673], [4.015, 2.011, -12.672], [0.0, 6.026, -12.672], [0.007, 2.011, -12.672], [6.025, 4.017, -11.518], [2.01, 4.019, -11.518], [2.01, 8.032, -11.518], [6.025, 8.034, -11.518], [6.025, 6.025, -9.931], [2.01, 6.025, -9.932], [6.025, 2.01, -9.932], [2.01, 2.01, -9.932], [0.002, 2.01, -8.525], [0.003, 6.024, -8.525], [4.017, 6.024, -8.525], [4.017, 2.01, -8.525], [4.017, 4.017, -7.088], [0.002, 8.031, -7.088], [8.031, 4.016, -7.088], [4.017, 8.031, -7.088], [6.024, 0.0, -5.679], [6.023, 4.015, -5.679], [2.009, 0.0, -5.68], [2.009, 4.015, -5.679], [6.022, 6.022, -4.256], [6.022, 2.007, -4.256], [2.007, 6.022, -4.256], [2.007, 2.007, -4.256], [0.0, 6.022, -2.844], [0.0, 2.007, -2.844], [4.015, 6.022, -2.844], [4.015, 2.007, -2.844], [0.0, 0.0, -1.422], [0.0, 4.015, -1.422], [4.015, 0.0, -1.422], [4.015, 4.015, -1.422], [6.022, 0.0, 0.0], [6.022, 4.015, 0.0], [2.007, 0.0, 0.0], [2.007, 4.015, 0.0], [6.022, 6.022, 1.411], [6.022, 2.007, 1.411], [2.007, 6.022, 1.411], [2.007, 2.007, 1.411], [0.0, 6.022, 2.822], [0.0, 2.007, 2.822], [4.015, 6.022, 2.822], [4.015, 2.007, 2.822], [0.0, 0.0, 4.245], [0.0, 4.015, 4.245], [4.015, 0.0, 4.245], [4.015, 4.015, 4.245], [6.022, -0.003, 5.675], [6.022, 4.011, 5.636], [2.007, -0.004, 5.636], [2.007, 4.011, 5.675], [6.02, 5.976, 7.086], [2.005, 1.962, 7.086], [2.005, 6.06, 7.087], [6.02, 2.045, 7.087], [8.027, 6.014, 8.542], [8.027, 2.002, 8.542], [4.012, 1.999, 8.542], [4.012, 6.016, 8.543], [2.001, 4.006, 9.976], [6.014, 8.021, 9.976], [0.8, 8.021, 10.061], [4.816, 4.006, 10.061], [7.215, 4.007, 10.07], [3.199, 8.021, 10.07], [2.004, 5.962, 12.293], [6.019, 1.947, 12.293], [6.019, 6.064, 12.293], [2.004, 2.05, 12.293], [0.041, -0.009, 13.01], [4.056, 4.005, 13.01], [7.983, 4.006, 13.014], [3.968, -0.009, 13.015], [2.005, 5.92, 15.074], [6.02, 1.906, 15.074], [6.019, 6.102, 15.073], [2.005, 2.087, 15.073], [4.101, 4.004, 16.728], [3.922, -0.01, 16.729], [-0.092, 4.005, 16.729], [0.087, -0.011, 16.728], [6.019, 6.068, 18.493], [6.02, 1.943, 18.493], [2.005, 5.958, 18.493], [2.004, 2.053, 18.493], [4.055, 4.005, 20.188], [3.969, -0.008, 20.189], [-0.046, 4.006, 20.189], [0.04, -0.01, 20.188], [6.019, 6.041, 21.876], [6.02, 1.972, 21.876], [2.005, 5.987, 21.876], [2.004, 2.026, 21.876], [4.029, 4.007, 23.598], [3.996, -0.007, 23.598], [-0.019, 4.008, 23.598], [0.014, -0.008, 23.598]]}}, {"contact_face": "(100)", "contact_strains_percent": [-4.3, -4.3], "area_angstrom2": 64.5, "formula": "Al16As37Ga16In15Y21", "electron_barrier_eV": 0.4, "hole_barrier_eV": 1.34, "interface_energy_J_per_m2": -0.76, "rough_electron_barriers_at_the_semiconductors_upper_and_lower_faces_from_the_field_in_its_middle_eV": [0.61, 0.19], "k_mesh": [4, 4, 1], "largest_force_eV_per_angstrom": 0.077, "relaxation_settled": true, "thickest_mixed_layer_angstrom": 2.6, "contact_atoms": 36, "contact_atoms_over_3.6_angstrom_from_the_semiconductors": 23, "structure_from_the_learned_potential": {"lattice_angstrom": [[8.029, 0.0, 0.0], [0.0, 8.029, 0.0], [1.885, -0.775, 40.072]], "species": ["In", "In", "In", "In", "In", "Y", "Y", "Y", "Y", "As", "As", "As", "As", "Y", "Al", "Al", "Al", "Al", "As", "As", "As", "As", "Ga", "Ga", "Ga", "Ga", "As", "As", "As", "As", "Al", "Al", "Al", "Al", "As", "As", "As", "As", "Ga", "Ga", "Ga", "Ga", "As", "As", "As", "As", "Al", "Al", "Al", "Al", "As", "As", "As", "As", "Ga", "Ga", "Ga", "Ga", "As", "As", "As", "As", "Al", "Al", "Al", "Al", "As", "As", "As", "As", "Ga", "Ga", "Ga", "Ga", "Y", "Y", "As", "As", "As", "As", "Y", "As", "Y", "Y", "Y", "In", "In", "In", "In", "In", "Y", "Y", "Y", "Y", "Y", "In", "In", "In", "In", "In", "Y", "Y", "Y", "Y", "Y"], "cartesian_positions_angstrom": [[7.092, 3.922, -15.755], [2.153, 5.643, -15.654], [5.618, 7.164, -15.613], [0.64, 0.265, -15.584], [4.399, 2.148, -15.544], [3.232, 0.069, -13.526], [6.996, 1.889, -13.441], [7.481, 5.914, -13.399], [3.406, 4.026, -13.231], [1.655, 2.053, -12.186], [1.939, 6.123, -12.007], [5.882, 4.029, -11.651], [5.959, 7.974, -11.565], [0.62, 0.037, -10.54], [5.943, 2.076, -10.086], [5.932, 5.938, -10.068], [2.022, 2.799, -9.85], [2.066, 5.304, -9.719], [3.996, 1.992, -8.589], [7.97, 2.048, -8.559], [7.966, 6.022, -8.545], [4.052, 6.015, -8.504], [4.085, 3.986, -7.124], [4.002, 0.011, -7.126], [7.994, 0.019, -7.06], [8.032, 4.027, -7.035], [5.987, 0.008, -5.677], [6.032, 4.009, -5.653], [2.003, 0.002, -5.696], [2.055, 4.012, -5.704], [6.022, 6.022, -4.256], [6.022, 2.007, -4.256], [2.007, 6.022, -4.256], [2.007, 2.007, -4.256], [0.0, 6.022, -2.844], [0.0, 2.007, -2.844], [4.015, 6.022, -2.844], [4.015, 2.007, -2.844], [0.0, 0.0, -1.422], [0.0, 4.015, -1.422], [4.015, 0.0, -1.422], [4.015, 4.015, -1.422], [6.022, 0.0, 0.0], [6.022, 4.015, 0.0], [2.007, 0.0, 0.0], [2.007, 4.015, 0.0], [6.022, 6.022, 1.411], [6.022, 2.007, 1.411], [2.007, 6.022, 1.411], [2.007, 2.007, 1.411], [0.0, 6.022, 2.822], [0.0, 2.007, 2.822], [4.015, 6.022, 2.822], [4.015, 2.007, 2.822], [0.0, 0.0, 4.245], [0.0, 4.015, 4.245], [4.015, 0.0, 4.245], [4.015, 4.015, 4.245], [6.036, -0.041, 5.69], [6.036, 4.038, 5.659], [1.995, 0.003, 5.636], [1.993, 4.026, 5.736], [6.064, 2.021, 7.0], [2.013, 1.951, 7.094], [1.895, 6.099, 7.097], [6.03, 5.984, 7.14], [3.947, 6.116, 8.416], [4.101, 1.926, 8.494], [-0.032, 1.68, 8.488], [7.988, 5.895, 8.729], [3.407, 4.034, 9.573], [0.867, 3.637, 9.567], [4.537, 7.887, 10.032], [7.37, 7.818, 10.423], [6.056, 2.393, 10.794], [1.571, 5.782, 11.411], [4.37, 4.562, 11.814], [2.821, 0.234, 11.824], [0.512, 3.232, 12.03], [7.449, 6.284, 13.317], [0.431, 0.709, 13.306], [5.68, 1.377, 13.491], [3.158, 2.689, 13.503], [4.604, 6.852, 13.606], [6.727, 3.855, 14.184], [4.061, 4.626, 15.994], [7.565, 6.491, 16.062], [2.52, 7.989, 16.027], [1.129, 2.89, 16.053], [5.781, 1.333, 16.18], [4.964, 7.01, 18.091], [1.804, 5.478, 18.174], [6.679, 3.851, 18.06], [3.422, 2.308, 18.22], [0.2, 0.618, 18.269], [7.332, 6.195, 20.209], [4.302, 4.627, 20.276], [0.999, 3.05, 20.265], [5.772, 1.501, 20.262], [2.739, 7.948, 20.278], [5.078, 7.141, 22.365], [1.782, 5.425, 22.164], [6.553, 3.887, 22.464], [3.528, 2.167, 22.741], [0.312, 0.641, 22.234]]}, "structure_relaxed_in_r2scan": {"lattice_angstrom": [[8.029, 0.0, 0.0], [0.0, 8.029, 0.0], [1.88, -0.781, 39.999]], "species": ["In", "In", "In", "In", "In", "Y", "Y", "Y", "Y", "As", "As", "As", "As", "Y", "Al", "Al", "Al", "Al", "As", "As", "As", "As", "Ga", "Ga", "Ga", "Ga", "As", "As", "As", "As", "Al", "Al", "Al", "Al", "As", "As", "As", "As", "Ga", "Ga", "Ga", "Ga", "As", "As", "As", "As", "Al", "Al", "Al", "Al", "As", "As", "As", "As", "Ga", "Ga", "Ga", "Ga", "As", "As", "As", "As", "Al", "Al", "Al", "Al", "As", "As", "As", "As", "Ga", "Ga", "Ga", "Ga", "Y", "Y", "As", "As", "As", "As", "Y", "As", "Y", "Y", "Y", "In", "In", "In", "In", "In", "Y", "Y", "Y", "Y", "Y", "In", "In", "In", "In", "In", "Y", "Y", "Y", "Y", "Y"], "cartesian_positions_angstrom": [[7.09, 3.917, -15.759], [2.198, 5.645, -15.652], [5.612, 7.127, -15.589], [0.674, 0.25, -15.563], [4.349, 2.124, -15.551], [3.247, 0.038, -13.533], [7.012, 1.865, -13.512], [7.585, 5.884, -13.463], [3.408, 4.024, -13.249], [1.67, 2.045, -12.159], [1.992, 6.114, -11.96], [5.89, 4.028, -11.643], [5.914, 7.987, -11.563], [0.599, 0.024, -10.582], [5.945, 2.065, -10.117], [5.919, 5.945, -10.104], [2.002, 2.792, -9.844], [2.038, 5.312, -9.692], [4.003, 1.996, -8.591], [7.956, 2.053, -8.55], [7.934, 6.024, -8.528], [4.055, 6.02, -8.5], [4.087, 3.986, -7.129], [4.005, 0.016, -7.138], [7.989, 0.025, -7.082], [8.012, 4.026, -7.05], [5.988, 0.009, -5.671], [6.025, 4.009, -5.637], [1.999, 0.004, -5.696], [2.043, 4.014, -5.704], [6.022, 6.022, -4.256], [6.022, 2.007, -4.256], [2.007, 6.022, -4.256], [2.007, 2.007, -4.256], [0.0, 6.022, -2.844], [0.0, 2.007, -2.844], [4.015, 6.022, -2.844], [4.015, 2.007, -2.844], [0.0, 0.0, -1.422], [0.0, 4.015, -1.422], [4.015, 0.0, -1.422], [4.015, 4.015, -1.422], [6.022, 0.0, 0.0], [6.022, 4.015, 0.0], [2.007, 0.0, 0.0], [2.007, 4.015, 0.0], [6.022, 6.022, 1.411], [6.022, 2.007, 1.411], [2.007, 6.022, 1.411], [2.007, 2.007, 1.411], [0.0, 6.022, 2.822], [0.0, 2.007, 2.822], [4.015, 6.022, 2.822], [4.015, 2.007, 2.822], [0.0, 0.0, 4.245], [0.0, 4.015, 4.245], [4.015, 0.0, 4.245], [4.015, 4.015, 4.245], [6.035, -0.028, 5.67], [6.032, 4.04, 5.647], [1.994, 0.015, 5.624], [1.99, 4.029, 5.72], [6.048, 2.029, 7.02], [2.006, 1.961, 7.103], [1.908, 6.11, 7.11], [6.032, 5.995, 7.138], [3.964, 6.135, 8.407], [4.072, 1.94, 8.475], [-0.038, 1.693, 8.477], [7.989, 5.951, 8.694], [3.388, 4.048, 9.566], [0.83, 3.674, 9.566], [4.542, 7.926, 10.036], [7.414, 7.868, 10.39], [6.065, 2.407, 10.885], [1.572, 5.788, 11.45], [4.332, 4.572, 11.798], [2.812, 0.233, 11.829], [0.506, 3.256, 12.041], [7.465, 6.256, 13.398], [0.387, 0.718, 13.302], [5.675, 1.404, 13.525], [3.132, 2.675, 13.484], [4.639, 6.849, 13.609], [6.745, 3.833, 14.352], [4.016, 4.621, 15.955], [7.585, 6.502, 16.104], [2.556, 7.996, 16.023], [1.156, 2.779, 16.024], [5.82, 1.296, 16.254], [4.964, 6.958, 18.11], [1.807, 5.444, 18.189], [6.729, 3.834, 18.13], [3.454, 2.3, 18.208], [0.233, 0.6, 18.311], [7.343, 6.193, 20.199], [4.321, 4.592, 20.248], [1.053, 3.015, 20.242], [5.779, 1.479, 20.249], [2.742, 7.971, 20.241], [5.057, 7.128, 22.285], [1.809, 5.436, 22.102], [6.56, 3.886, 22.418], [3.507, 2.17, 22.668], [0.317, 0.597, 22.215]]}}, {"contact_face": "(110)", "contact_strains_percent": [6.9, 0.8], "area_angstrom2": 64.5, "formula": "Al16As37Ga16In13Y18", "electron_barrier_eV": 0.47, "hole_barrier_eV": 1.27, "interface_energy_J_per_m2": -0.83, "k_mesh": [6, 2, 1], "largest_force_eV_per_angstrom": 0.078, "relaxation_settled": true, "thickest_mixed_layer_angstrom": 4.9, "contact_atoms": 31, "contact_atoms_over_3.6_angstrom_from_the_semiconductors": 10, "structure_from_the_learned_potential": {"lattice_angstrom": [[4.015, 4.015, 0.0], [-8.029, 8.029, 0.0], [-1.601, 1.277, 37.193]], "species": ["In", "In", "As", "In", "Y", "Y", "As", "As", "Y", "Y", "As", "Y", "Y", "As", "Al", "Al", "Al", "Al", "As", "As", "As", "As", "Ga", "Ga", "Ga", "Ga", "As", "As", "As", "As", "Al", "Al", "Al", "Al", "As", "As", "As", "As", "Ga", "Ga", "Ga", "Ga", "As", "As", "As", "As", "Al", "Al", "Al", "Al", "As", "As", "As", "As", "Ga", "Ga", "Ga", "Ga", "As", "As", "As", "As", "Al", "Al", "Al", "Al", "As", "As", "As", "As", "Ga", "Ga", "Y", "Ga", "Y", "As", "As", "Y", "Ga", "As", "Y", "Y", "Y", "In", "As", "In", "In", "In", "In", "In", "In", "Y", "Y", "Y", "In", "In", "In", "Y", "Y", "Y"], "cartesian_positions_angstrom": [[0.054, 3.459, -15.376], [-5.022, 6.053, -14.86], [-3.821, 11.389, -14.922], [-2.876, 3.284, -14.7], [-5.671, 9.234, -14.868], [-1.963, 6.85, -14.76], [-1.943, 8.911, -12.466], [-2.088, 5.082, -12.416], [-0.297, 2.846, -12.358], [-3.845, 11.013, -12.168], [-6.006, 9.102, -11.942], [-4.032, 6.993, -11.634], [-0.032, 6.954, -11.528], [1.906, 4.636, -11.35], [1.985, 2.479, -9.905], [-2.028, 5.004, -9.893], [-2.057, 8.839, -9.904], [-1.958, 2.33, -9.494], [-4.09, 5.945, -8.766], [-3.935, 10.089, -8.71], [-0.138, 5.97, -8.483], [0.13, 2.026, -8.381], [-4.047, 8.016, -7.237], [-0.098, 8.03, -7.109], [-3.911, 11.974, -7.082], [0.03, 4.019, -6.98], [-2.083, 8.041, -5.708], [-5.956, 8.014, -5.682], [2.085, 4.019, -5.669], [-2.06, 4.012, -5.688], [-2.007, 6.022, -4.256], [-2.007, 10.037, -4.256], [2.007, 2.007, -4.256], [2.007, 6.022, -4.256], [0.0, 6.022, -2.844], [-4.015, 6.022, -2.844], [-4.015, 10.037, -2.844], [0.0, 2.007, -2.844], [0.0, 8.029, -1.422], [-4.015, 8.029, -1.422], [0.0, 0.0, -1.422], [0.0, 4.015, -1.422], [-2.007, 8.029, 0.0], [-6.022, 8.029, 0.0], [2.007, 4.015, 0.0], [-2.007, 4.015, 0.0], [-2.007, 6.022, 1.411], [-2.007, 10.037, 1.411], [2.007, 2.007, 1.411], [2.007, 6.022, 1.411], [0.0, 6.022, 2.822], [-4.015, 6.022, 2.822], [-4.015, 10.037, 2.822], [0.0, 2.007, 2.822], [0.0, 8.029, 4.245], [-4.015, 8.029, 4.245], [0.0, 0.0, 4.245], [0.0, 4.015, 4.245], [-2.003, 8.032, 5.727], [-6.02, 8.105, 5.662], [2.004, 3.984, 5.672], [-2.015, 3.938, 5.665], [-5.843, 6.144, 7.038], [-2.116, 5.906, 7.066], [1.985, 2.043, 7.148], [-1.962, 1.935, 7.097], [-3.9, 10.097, 8.459], [-0.054, 6.09, 8.451], [0.001, 1.996, 8.656], [-4.016, 6.111, 8.733], [-1.231, 4.152, 9.454], [-7.222, 7.973, 9.957], [-1.928, 8.057, 9.393], [-4.704, 9.335, 10.696], [1.64, 5.811, 10.733], [-0.48, 4.117, 11.926], [3.039, 3.611, 11.922], [0.905, 1.682, 12.497], [1.032, 8.302, 12.256], [-2.492, 8.606, 12.053], [-4.641, 6.724, 12.067], [-1.042, 6.506, 13.422], [4.251, 2.09, 14.132], [2.836, 7.2, 14.631], [2.254, 0.07, 14.334], [1.939, 4.451, 14.918], [-3.382, 5.071, 14.949], [-1.855, 8.254, 16.198], [-3.818, 10.328, 17.212], [2.229, 6.152, 17.611], [0.396, 8.301, 18.053], [1.084, 1.709, 16.384], [-0.711, 5.366, 17.06], [-4.608, 7.187, 16.83], [-5.344, 8.898, 19.622], [0.226, 3.227, 19.351], [-2.58, 6.496, 19.67], [3.468, 3.993, 19.659], [0.843, 6.263, 20.603], [-1.933, 9.582, 19.726]]}, "structure_relaxed_in_r2scan": {"lattice_angstrom": [[4.015, 4.015, 0.0], [-8.029, 8.029, 0.0], [-1.588, 1.365, 37.187]], "species": ["In", "In", "As", "In", "Y", "Y", "As", "As", "Y", "Y", "As", "Y", "Y", "As", "Al", "Al", "Al", "Al", "As", "As", "As", "As", "Ga", "Ga", "Ga", "Ga", "As", "As", "As", "As", "Al", "Al", "Al", "Al", "As", "As", "As", "As", "Ga", "Ga", "Ga", "Ga", "As", "As", "As", "As", "Al", "Al", "Al", "Al", "As", "As", "As", "As", "Ga", "Ga", "Ga", "Ga", "As", "As", "As", "As", "Al", "Al", "Al", "Al", "As", "As", "As", "As", "Ga", "Ga", "Y", "Ga", "Y", "As", "As", "Y", "Ga", "As", "Y", "Y", "Y", "In", "As", "In", "In", "In", "In", "In", "In", "Y", "Y", "Y", "In", "In", "In", "Y", "Y", "Y"], "cartesian_positions_angstrom": [[0.062, 3.432, -15.364], [-4.986, 6.028, -14.841], [-3.816, 11.299, -14.834], [-2.856, 3.332, -14.754], [-5.722, 9.192, -14.812], [-1.941, 6.886, -14.696], [-1.904, 8.93, -12.422], [-2.056, 5.053, -12.378], [-0.297, 2.83, -12.398], [-3.833, 10.998, -12.062], [-5.978, 9.074, -11.911], [-3.964, 6.973, -11.624], [-0.005, 6.932, -11.55], [1.915, 4.623, -11.303], [1.96, 2.456, -9.88], [-2.054, 4.972, -9.872], [-2.016, 8.795, -9.865], [-1.966, 2.308, -9.464], [-4.097, 5.95, -8.736], [-3.939, 10.069, -8.716], [-0.162, 5.958, -8.48], [0.126, 2.019, -8.344], [-4.076, 7.998, -7.232], [-0.111, 8.029, -7.119], [-3.916, 11.951, -7.089], [0.027, 4.026, -6.964], [-2.092, 8.043, -5.696], [-5.977, 8.022, -5.658], [2.081, 4.018, -5.657], [-2.065, 4.012, -5.674], [-2.007, 6.022, -4.256], [-2.007, 10.037, -4.256], [2.007, 2.007, -4.256], [2.007, 6.022, -4.256], [0.0, 6.022, -2.844], [-4.015, 6.022, -2.844], [-4.015, 10.037, -2.844], [0.0, 2.007, -2.844], [0.0, 8.029, -1.422], [-4.015, 8.029, -1.422], [0.0, 0.0, -1.422], [0.0, 4.015, -1.422], [-2.007, 8.029, 0.0], [-6.022, 8.029, 0.0], [2.007, 4.015, 0.0], [-2.007, 4.015, 0.0], [-2.007, 6.022, 1.411], [-2.007, 10.037, 1.411], [2.007, 2.007, 1.411], [2.007, 6.022, 1.411], [0.0, 6.022, 2.822], [-4.015, 6.022, 2.822], [-4.015, 10.037, 2.822], [0.0, 2.007, 2.822], [0.0, 8.029, 4.245], [-4.015, 8.029, 4.245], [0.0, 0.0, 4.245], [0.0, 4.015, 4.245], [-1.994, 8.018, 5.725], [-6.02, 8.111, 5.612], [2.002, 3.995, 5.662], [-2.008, 3.913, 5.656], [-5.857, 6.17, 7.005], [-2.094, 5.865, 7.066], [1.989, 2.023, 7.119], [-1.934, 1.92, 7.148], [-3.922, 10.017, 8.362], [-0.036, 6.066, 8.439], [0.064, 1.911, 8.64], [-4.019, 6.127, 8.699], [-1.289, 4.074, 9.297], [-6.987, 7.867, 9.808], [-1.926, 8.073, 9.297], [-4.636, 9.551, 10.7], [1.539, 5.84, 10.796], [-0.662, 4.168, 11.865], [3.141, 3.749, 11.931], [0.966, 1.86, 12.4], [0.836, 8.313, 12.286], [-2.517, 8.656, 11.945], [-4.756, 6.852, 11.741], [-1.298, 6.57, 13.442], [4.326, 2.15, 14.097], [3.106, 7.416, 14.665], [2.329, 0.128, 14.191], [2.14, 4.441, 15.101], [-3.419, 4.809, 15.012], [-1.907, 8.292, 16.271], [-3.869, 10.377, 17.183], [2.246, 6.231, 17.597], [0.362, 8.327, 18.094], [1.063, 1.585, 16.354], [-0.756, 5.435, 17.151], [-4.637, 7.173, 16.72], [-5.351, 8.945, 19.617], [0.246, 3.206, 19.409], [-2.642, 6.495, 19.742], [3.445, 4.015, 19.727], [0.868, 6.309, 20.656], [-1.985, 9.579, 19.685]]}}, {"contact_face": "(210)", "contact_strains_percent": [6.9, -4.3], "area_angstrom2": 64.5, "formula": "Al16As38Ga16In14Y18", "electron_barrier_eV": 0.44, "hole_barrier_eV": 1.3, "interface_energy_J_per_m2": -0.66, "rough_electron_barriers_at_the_semiconductors_upper_and_lower_faces_from_the_field_in_its_middle_eV": [0.29, 0.58], "k_mesh": [4, 4, 1], "largest_force_eV_per_angstrom": 0.052, "relaxation_settled": true, "thickest_mixed_layer_angstrom": 2.0, "contact_atoms": 32, "contact_atoms_over_3.6_angstrom_from_the_semiconductors": 12, "structure_from_the_learned_potential": {"lattice_angstrom": [[8.029, 0.0, 0.0], [0.0, 8.029, 0.0], [0.017, -3.195, 37.875]], "species": ["Y", "Y", "In", "In", "Y", "Y", "In", "In", "Y", "Y", "As", "As", "Y", "Y", "As", "As", "Al", "Al", "Al", "Al", "As", "As", "As", "As", "Ga", "Ga", "Ga", "Ga", "As", "As", "As", "As", "Al", "Al", "Al", "Al", "As", "As", "As", "As", "Ga", "Ga", "Ga", "Ga", "As", "As", "As", "As", "Al", "Al", "Al", "Al", "As", "As", "As", "As", "Ga", "Ga", "Ga", "Ga", "As", "As", "As", "As", "Al", "Al", "Al", "Al", "As", "As", "As", "As", "Ga", "Ga", "Ga", "Ga", "As", "As", "As", "As", "Y", "Y", "Y", "Y", "As", "As", "In", "In", "In", "In", "Y", "Y", "In", "In", "Y", "Y", "In", "In", "Y", "Y", "In", "In"], "cartesian_positions_angstrom": [[-0.008, 2.429, -16.588], [4.007, 2.429, -16.588], [6.014, 4.775, -15.682], [1.999, 4.776, -15.682], [-0.008, 7.321, -14.998], [4.006, 7.321, -14.998], [2.003, 1.859, -14.261], [6.018, 1.859, -14.261], [4.013, 4.452, -12.929], [-0.001, 4.452, -12.929], [2.006, 6.613, -12.607], [6.021, 6.613, -12.608], [4.014, 0.679, -11.817], [-0.0, 0.679, -11.817], [6.022, 2.841, -11.678], [2.007, 2.841, -11.678], [2.011, 6.825, -10.028], [6.026, 6.825, -10.028], [2.007, 1.497, -9.598], [6.022, 1.497, -9.598], [4.019, 6.09, -8.748], [0.003, 6.089, -8.748], [-0.001, 2.005, -8.37], [4.013, 2.005, -8.37], [0.004, 4.139, -7.134], [4.017, 4.139, -7.134], [4.017, 7.951, -7.053], [8.033, 7.951, -7.053], [6.025, -0.029, -5.659], [6.026, 4.05, -5.718], [2.011, -0.029, -5.658], [2.011, 4.05, -5.717], [6.022, 6.022, -4.256], [6.022, 2.007, -4.256], [2.007, 6.022, -4.256], [2.007, 2.007, -4.256], [0.0, 6.022, -2.844], [0.0, 2.007, -2.844], [4.015, 6.022, -2.844], [4.015, 2.007, -2.844], [0.0, 0.0, -1.422], [0.0, 4.015, -1.422], [4.015, 0.0, -1.422], [4.015, 4.015, -1.422], [6.022, 0.0, 0.0], [6.022, 4.015, 0.0], [2.007, 0.0, 0.0], [2.007, 4.015, 0.0], [6.022, 6.022, 1.411], [6.022, 2.007, 1.411], [2.007, 6.022, 1.411], [2.007, 2.007, 1.411], [0.0, 6.022, 2.822], [0.0, 2.007, 2.822], [4.015, 6.022, 2.822], [4.015, 2.007, 2.822], [0.0, 0.0, 4.245], [0.0, 4.015, 4.245], [4.015, 0.0, 4.245], [4.015, 4.015, 4.245], [6.022, 0.001, 5.691], [6.022, 4.006, 5.686], [2.008, 0.001, 5.691], [2.008, 4.006, 5.686], [2.004, 6.015, 7.068], [6.019, 6.015, 7.068], [2.004, 2.007, 7.089], [6.019, 2.007, 7.09], [8.026, 6.006, 8.497], [4.011, 6.006, 8.496], [8.026, 2.009, 8.53], [4.01, 2.009, 8.53], [4.013, 8.008, 9.904], [8.027, 8.008, 9.904], [8.028, 4.025, 9.934], [4.014, 4.025, 9.934], [2.006, 8.009, 11.519], [6.021, 8.009, 11.52], [2.006, 4.036, 11.558], [6.021, 4.036, 11.558], [8.028, 2.014, 12.583], [4.014, 2.014, 12.583], [8.027, 6.011, 12.579], [4.012, 6.011, 12.579], [2.007, 1.659, 14.64], [6.021, 1.659, 14.64], [0.004, 4.056, 15.03], [4.018, 4.056, 15.03], [2.011, 6.542, 15.215], [6.026, 6.542, 15.215], [4.016, 0.926, 16.428], [8.03, 0.926, 16.428], [6.026, 3.356, 17.348], [2.012, 3.355, 17.348], [4.019, 5.729, 17.826], [0.005, 5.729, 17.826], [6.029, 8.065, 18.901], [2.014, 8.066, 18.901], [4.022, 2.484, 19.749], [0.006, 2.484, 19.749], [6.031, 4.955, 20.329], [2.017, 4.954, 20.33]]}, "structure_relaxed_in_r2scan": {"lattice_angstrom": [[8.029, 0.0, 0.0], [0.0, 8.029, 0.0], [0.01, -3.225, 37.913]], "species": ["Y", "Y", "In", "In", "Y", "Y", "In", "In", "Y", "Y", "As", "As", "Y", "Y", "As", "As", "Al", "Al", "Al", "Al", "As", "As", "As", "As", "Ga", "Ga", "Ga", "Ga", "As", "As", "As", "As", "Al", "Al", "Al", "Al", "As", "As", "As", "As", "Ga", "Ga", "Ga", "Ga", "As", "As", "As", "As", "Al", "Al", "Al", "Al", "As", "As", "As", "As", "Ga", "Ga", "Ga", "Ga", "As", "As", "As", "As", "Al", "Al", "Al", "Al", "As", "As", "As", "As", "Ga", "Ga", "Ga", "Ga", "As", "As", "As", "As", "Y", "Y", "Y", "Y", "As", "As", "In", "In", "In", "In", "Y", "Y", "In", "In", "Y", "Y", "In", "In", "Y", "Y", "In", "In"], "cartesian_positions_angstrom": [[-0.007, 2.412, -16.705], [4.008, 2.412, -16.705], [6.015, 4.75, -15.732], [2.001, 4.75, -15.733], [-0.008, 7.239, -15.147], [4.007, 7.239, -15.147], [2.001, 1.763, -14.398], [6.016, 1.763, -14.398], [4.011, 4.358, -13.057], [-0.003, 4.358, -13.057], [2.004, 6.455, -12.522], [6.019, 6.455, -12.522], [4.011, 0.555, -11.988], [-0.004, 0.555, -11.988], [6.019, 2.724, -11.785], [2.004, 2.724, -11.785], [2.007, 6.825, -9.975], [6.022, 6.825, -9.975], [2.006, 1.492, -9.654], [6.02, 1.492, -9.654], [4.014, 6.103, -8.664], [-0.0, 6.103, -8.664], [-0.001, 2.034, -8.399], [4.013, 2.034, -8.399], [-0.0, 4.127, -7.122], [4.014, 4.127, -7.122], [4.014, 8.002, -7.058], [8.029, 8.002, -7.058], [6.022, -0.015, -5.645], [6.022, 4.046, -5.688], [2.007, -0.015, -5.645], [2.007, 4.046, -5.688], [6.022, 6.022, -4.256], [6.022, 2.007, -4.256], [2.007, 6.022, -4.256], [2.007, 2.007, -4.256], [0.0, 6.022, -2.844], [0.0, 2.007, -2.844], [4.015, 6.022, -2.844], [4.015, 2.007, -2.844], [0.0, 0.0, -1.422], [0.0, 4.015, -1.422], [4.015, 0.0, -1.422], [4.015, 4.015, -1.422], [6.022, 0.0, 0.0], [6.022, 4.015, 0.0], [2.007, 0.0, 0.0], [2.007, 4.015, 0.0], [6.022, 6.022, 1.411], [6.022, 2.007, 1.411], [2.007, 6.022, 1.411], [2.007, 2.007, 1.411], [0.0, 6.022, 2.822], [0.0, 2.007, 2.822], [4.015, 6.022, 2.822], [4.015, 2.007, 2.822], [0.0, 0.0, 4.245], [0.0, 4.015, 4.245], [4.015, 0.0, 4.245], [4.015, 4.015, 4.245], [6.022, 0.017, 5.673], [6.022, 4.013, 5.67], [2.007, 0.017, 5.673], [2.007, 4.013, 5.67], [2.008, 6.029, 7.07], [6.023, 6.029, 7.07], [2.008, 2.02, 7.113], [6.023, 2.02, 7.113], [8.03, 6.036, 8.481], [4.015, 6.036, 8.481], [8.03, 2.035, 8.541], [4.015, 2.035, 8.541], [4.016, 8.022, 9.923], [8.03, 8.022, 9.923], [8.031, 4.078, 9.952], [4.016, 4.078, 9.952], [2.009, 8.048, 11.502], [6.023, 8.048, 11.502], [2.009, 4.112, 11.54], [6.024, 4.112, 11.54], [8.031, 2.08, 12.582], [4.016, 2.08, 12.582], [8.031, 6.105, 12.731], [4.017, 6.105, 12.731], [2.009, 1.619, 14.612], [6.024, 1.619, 14.612], [0.004, 4.032, 15.07], [4.018, 4.032, 15.07], [2.01, 6.438, 15.313], [6.025, 6.438, 15.313], [4.017, 0.88, 16.378], [8.032, 0.88, 16.378], [6.025, 3.326, 17.31], [2.011, 3.326, 17.31], [4.018, 5.689, 17.864], [0.004, 5.689, 17.864], [6.025, 8.044, 18.817], [2.011, 8.044, 18.817], [4.018, 2.401, 19.678], [0.003, 2.401, 19.678], [6.026, 4.847, 20.333], [2.011, 4.847, 20.333]]}}], "notes_on_the_results": {"notes": ["in cells 1, 2, 3 and 4 the two interfaces together are rich in the semiconductor's anions, as the search could choose among a face's endings and add atoms; a real contact with fewer to draw on could have another barrier", "at electron barriers under 0.18 eV the Fermi level is inside r²SCAN's own conduction band, whose electrons may hold the barrier up", "in all of its cells the two crystals have mixed, so the interface isn't abrupt: the barrier there is that of the mixed layer found, and not of the contact's own crystal and face, and the interface energy includes the heat of that reaction, as far as this thin cell and short search let it go", "the search could add or remove atoms at the chemical potentials given, as if from a reservoir, and the interface energy includes what that gained; had the two crystals been their only source, with pure elements left over or the alloy's proportions shifted, the same cells would give −0.11 J/m², or less if those elements reacted in turn", "in cell 3 the thin contact has sheared, changed its structure or lost its order, as most atoms in its middle have left its crystal's sites, and the interface energy includes what that gained", "along (001) this ordered alloy is a stack of pure planes, and the search tried only three of each face's four endings, so which parent compound's layer meets the contact, and a surplus of up to a plane, may come from that limit or from only a slight preference"]}, "run_times": ["structure search with the learned potential PET-MAD, 6 runs (100 to 156 atoms): 323 to 758 s each on 16 vCPUs (AMD EPYC, Intel Xeon).", "r²SCAN relaxation in our DFT code, 4 runs (100 to 106 atoms): 89 to 142 s each on 16 vCPUs (AMD EPYC).", "r²SCAN single point in our DFT code (106 atoms): 551 s on 16 vCPUs (AMD EPYC).", "r²SCAN single point in our DFT code, 3 runs (100 to 105 atoms): 86 to 208 s each on 16 vCPUs (AMD EPYC)."]}